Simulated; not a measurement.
{"material": "amorphous SiO₂/largely crystalline HfO₂ with an oxide layer of 50% Ca and 50% Pb", "family": "dipole layers between amorphous silica and largely crystalline hafnia", "design": {"dopant": "Ca", "codopant": "Pb", "share": 50}, "added_cations_1e14_per_cm2": {"Ca": 3.63, "Pb": 3.63}, "method": "Learned potentials made this structure. NEP89 quenched the two films, and PET-MAD relaxed them, and then, with every mass set to 25 u, melted the middle of the stack at 5000 K, held it at 3200 K for 4.5 ps, cooled it to 1400 K in 9 ps and then to 100 K, and relaxed it. r²SCAN at 500 eV (PAW, Γ point, dipole correction) then relaxed it for up to 12 steps, towards 0.12 eV/Å. Atoms tagged 0 stayed where the potentials put them, and those tagged 2 moved as one body. The undoped stacks' and crystalline oxides' values were calculated beforehand in the DFT code, with the same PAW files. A threshold shift is the vacuum step of a blank, which is the same stack with a layer of HfO₂, less this stack's.", "check_against_measurements": "This method missed its check: for six elements, differences between mean shifts were 0.32 V off, where 0.25 was allowed and predicting no change gives 0.44. That supports a large change's direction, and not its size. The other quantities are unchecked. No measured shift was compared for Ca. No measured shift was compared for Pb.", "limits": "There is no silicon channel, gate metal or fixed charge, and the layer was put at the interface by hand. The potentials have no explicit long-range electrostatics. PET-MAD's energies favour large dipoles more than r²SCAN's do, so it probably exaggerates differences between layers. The slab's free faces can set its gap. The melt's height is fixed by an assumed volume for each oxide, which the added thickness mostly repeats.", "note": "This is one small glass. Its step scatters from glass to glass by 0.6 to 1.2 V, depending on the layer, so only the mean of many is a prediction. A state's shares are as the DFT code divides it among the atoms, and another division would give other shares.", "zero_of_the_shifts": "The blank only adds HfO₂ to HfO₂, which should shift nothing, yet its vacuum step lies 0.26 ± 0.05 V from that of the stack with no layer, for an unknown cause. So the zero of these shifts is unsure by about that much, and those from the blank were mostly more negative than the measured ones.", "threshold_shift_of_all_cells_V": {"mean": -0.841, "standard_error": 0.073, "cells": 128, "mean_from_the_stack_with_no_layer": -0.576}, "r2SCAN": {"vacuum_step_hafnia_less_silica_eV": -1.182, "slab_gap_eV": 3.331, "highest_filled_state_shares": {"O": 0.76, "Si": 0.01, "Hf": 0.03, "Ca": 0.01, "Pb": 0.19}, "lowest_empty_state_shares": {"O": 0.38, "Si": 0.01, "Hf": 0.07, "Ca": 0.01, "Pb": 0.53}, "threshold_shift_V": 0.216, "largest_force_left_eV_per_angstrom": 0.795, "dopants": {"Ca": {"effective_coordination_number": 4.81, "oxygen_bond_angstrom": 2.361, "share_of_its_oxygens_on_Si": 0.75, "share_of_its_oxygens_on_Hf": 0.5}, "Pb": {"effective_coordination_number": 3.43, "oxygen_bond_angstrom": 2.369, "share_of_its_oxygens_on_Si": 0.27, "share_of_its_oxygens_on_Hf": 0.73}}, "Si_O_Si_bridges": 41, "oxygens_on_one_Si": 14, "O_O_bonds": 0}, "HSE06_on_that_structure": {"vacuum_step_hafnia_less_silica_eV": -1.278, "slab_gap_eV": 4.083}, "structure_from_the_learned_potentials": {"cell_angstrom": [10.5, 10.5, 29.0], "elements": "O Si Si Si O O O Si O O O O O O O Si O O Si Si O O Si O O Si O O Si O Si O Si O Si O O O Si O O O O O Si Si O O O Si O O O O Si O O Si O O O O O Si O Si O Si Si Si O O O O Hf O O O Hf Hf O Hf O Hf Hf O O Hf O O O O Hf O O O O Hf Hf O O O Hf O O Hf O O O O Hf O Hf Hf O O Hf Hf Hf O O O O O O O O O Hf O O Hf Hf Hf Hf O O O O Hf O O O O O O Ca O O Pb O Pb O O O Ca Pb Ca Pb Ca", "tags": "0001010110010101001110110111000101111000000100001001010101111010110001011212121111122222121211121222222211212221121212112122121111212212112221111111111111111111", "positions_angstrom": [[7.743, 0.365, 5.597], [9.655, 6.299, 8.216], [7.18, 1.645, 6.472], [9.85, 7.3, 11.072], [1.966, 5.513, 5.8], [2.739, 4.002, 9.733], [10.245, 7.582, 7.431], [1.741, 9.053, 10.3], [1.995, 1.944, 11.044], [6.762, 8.245, 5.403], [7.498, 1.3, 8.05], [0.364, 6.648, 15.308], [8.402, 5.485, 7.566], [6.374, 7.699, 11.229], [0.429, 5.288, 8.138], [6.974, 4.086, 11.892], [3.124, 0.401, 6.824], [3.268, 7.054, 7.562], [1.336, 7.973, 15.132], [2.213, 3.567, 11.201], [8.852, 8.564, 11.487], [9.973, 4.476, 5.846], [5.24, 6.538, 11.138], [4.176, 6.864, 12.308], [5.882, 6.712, 7.39], [9.719, 3.386, 11.476], [0.838, 7.738, 10.523], [7.244, 10.042, 10.138], [1.796, 0.036, 7.694], [5.55, 1.588, 6.273], [4.544, 6.226, 8.148], [0.689, 10.252, 10.701], [3.195, 3.532, 8.24], [9.2, 6.652, 9.722], [2.054, 0.518, 18.867], [3.644, 0.393, 19.096], [9.327, 2.622, 12.851], [1.057, 1.199, 8.588], [6.973, 10.341, 8.6], [4.412, 6.795, 5.264], [4.245, 4.676, 7.766], [9.366, 8.758, 5.412], [4.045, 2.17, 8.349], [5.91, 5.094, 11.219], [7.913, 9.271, 5.992], [8.308, 4.665, 6.168], [7.144, 5.593, 5.365], [2.264, 9.379, 8.739], [2.92, 4.051, 12.514], [2.872, 6.86, 5.984], [5.365, 10.351, 8.241], [4.553, 6.62, 9.697], [7.734, 9.245, 7.641], [2.927, 9.002, 11.426], [6.051, 6.814, 5.779], [9.921, 2.082, 10.429], [7.751, 3.126, 6.142], [7.285, 8.979, 11.439], [6.933, 9.999, 12.621], [4.326, 9.129, 13.759], [2.153, 7.581, 13.693], [1.903, 3.441, 7.228], [9.944, 6.428, 12.397], [0.908, 4.65, 6.705], [8.386, 4.161, 11.001], [3.4, 8.226, 12.816], [0.64, 10.018, 6.723], [0.274, 8.526, 6.232], [4.538, 0.976, 7.391], [0.816, 1.266, 10.175], [1.712, 7.989, 5.594], [6.508, 2.534, 11.864], [1.084, 4.028, 19.966], [2.343, 5.856, 21.915], [10.178, 2.493, 19.49], [10.316, 2.361, 21.708], [9.061, 9.099, 17.701], [2.344, 9.357, 21.918], [5.158, 2.431, 19.494], [10.03, 5.939, 19.648], [1.108, 0.562, 20.186], [10.499, 4.882, 16.539], [7.283, 4.084, 16.188], [3.81, 9.355, 23.315], [6.474, 0.612, 22.214], [7.589, 2.364, 21.916], [5.061, 5.862, 21.731], [6.474, 7.61, 22.214], [4.171, 2.903, 17.683], [5.104, 0.609, 23.688], [9.695, 4.424, 14.779], [7.92, 4.112, 23.732], [10.02, 9.375, 19.513], [6.749, 2.39, 18.208], [6.061, 0.589, 20.084], [7.586, 9.362, 21.919], [1.338, 9.665, 18.201], [3.809, 2.355, 23.316], [9.066, 2.36, 23.296], [10.358, 7.611, 23.663], [7.918, 0.613, 23.731], [10.315, 5.86, 21.708], [3.808, 5.856, 23.313], [5.061, 9.361, 21.732], [1.518, 1.924, 18.207], [2.222, 7.477, 18.304], [2.661, 7.605, 23.732], [9.671, 3.33, 17.638], [2.662, 4.106, 23.731], [5.105, 7.607, 23.689], [1.23, 0.606, 22.196], [8.94, 5.886, 17.768], [4.93, 5.871, 19.594], [1.229, 4.105, 22.194], [8.686, 1.41, 15.534], [2.661, 0.605, 23.736], [7.624, 4.215, 18.246], [9.066, 5.859, 23.296], [2.499, 3.989, 18.324], [5.893, 8.837, 17.777], [10.36, 4.107, 23.664], [8.891, 7.612, 19.725], [10.357, 0.61, 23.664], [5.105, 4.109, 23.69], [6.219, 7.627, 20.095], [5.062, 2.362, 21.733], [9.28, 0.73, 19.252], [6.335, 5.865, 18.125], [5.126, 9.332, 19.606], [0.939, 7.65, 19.979], [2.344, 2.354, 21.918], [7.645, 7.63, 17.897], [1.229, 7.607, 22.194], [9.065, 9.36, 23.296], [8.167, 3.105, 14.65], [7.588, 5.861, 21.917], [0.564, 9.333, 15.0], [8.951, 4.167, 19.875], [7.919, 7.61, 23.73], [6.474, 4.111, 22.214], [10.314, 9.36, 21.708], [3.824, 4.054, 19.898], [7.395, 7.492, 15.886], [0.632, 4.164, 11.399], [1.783, 4.127, 16.385], [7.262, 4.602, 13.401], [8.184, 1.091, 11.649], [3.708, 7.854, 19.553], [3.504, 5.829, 18.083], [5.149, 7.752, 15.717], [0.965, 5.861, 18.169], [5.028, 1.014, 13.025], [6.29, 4.141, 20.01], [6.061, 2.072, 14.787], [2.438, 7.914, 16.353], [8.625, 6.469, 14.258], [4.996, 3.868, 15.744], [1.239, 5.352, 13.421], [6.86, 0.732, 16.632], [10.299, 0.184, 16.466]]}, "structure_after_r2SCAN": {"cell_angstrom": [10.5, 10.5, 29.0], "elements": "O Si Si Si O O O Si O O O O O O O Si O O Si Si O O Si O O Si O O Si O Si O Si O Si O O O Si O O O O O Si Si O O O Si O O O O Si O O Si O O O O O Si O Si O Si Si Si O O O O Hf O O O Hf Hf O Hf O Hf Hf O O Hf O O O O Hf O O O O Hf Hf O O O Hf O O Hf O O O O Hf O Hf Hf O O Hf Hf Hf O O O O O O O O O Hf O O Hf Hf Hf Hf O O O O Hf O O O O O O Ca O O Pb O Pb O O O Ca Pb Ca Pb Ca", "tags": "0001010110010101001110110111000101111000000100001001010101111010110001011212121111122222121211121222222211212221121212112122121111212212112221111111111111111111", "positions_angstrom": [[7.743, 0.365, 5.597], [9.655, 6.299, 8.216], [7.18, 1.645, 6.472], [9.913, 7.351, 10.993], [1.966, 5.513, 5.8], [2.76, 4.034, 9.709], [10.245, 7.582, 7.431], [1.848, 9.004, 10.285], [2.011, 1.951, 11.005], [6.762, 8.245, 5.403], [7.498, 1.3, 8.05], [0.217, 6.99, 15.041], [8.402, 5.485, 7.566], [6.623, 7.63, 11.264], [0.429, 5.288, 8.138], [7.05, 4.016, 11.703], [3.124, 0.401, 6.824], [3.268, 7.054, 7.562], [1.255, 8.205, 14.726], [2.15, 3.58, 11.134], [9.028, 8.689, 11.416], [9.973, 4.476, 5.846], [5.419, 6.525, 11.072], [4.376, 6.819, 12.284], [5.882, 6.712, 7.39], [9.678, 3.256, 11.306], [0.927, 7.699, 10.469], [7.191, 9.983, 10.112], [1.796, 0.036, 7.694], [5.55, 1.588, 6.273], [4.544, 6.226, 8.148], [0.863, 10.206, 10.796], [3.195, 3.532, 8.24], [9.188, 6.727, 9.684], [2.115, 0.99, 18.605], [3.694, 0.849, 18.848], [9.478, 2.737, 12.818], [1.057, 1.199, 8.588], [6.973, 10.341, 8.6], [4.412, 6.795, 5.264], [4.245, 4.676, 7.766], [9.366, 8.758, 5.412], [4.045, 2.17, 8.349], [5.961, 5.018, 11.037], [7.913, 9.271, 5.992], [8.308, 4.665, 6.168], [7.144, 5.593, 5.365], [2.264, 9.379, 8.739], [2.809, 4.113, 12.448], [2.872, 6.86, 5.984], [5.365, 10.351, 8.241], [4.642, 6.688, 9.678], [7.734, 9.245, 7.641], [3.116, 8.911, 11.296], [6.051, 6.814, 5.779], [9.887, 1.829, 10.497], [7.751, 3.126, 6.142], [7.432, 9.039, 11.387], [7.174, 9.973, 12.666], [4.431, 9.074, 13.684], [2.198, 7.614, 13.479], [1.903, 3.441, 7.228], [9.934, 6.451, 12.284], [0.908, 4.65, 6.705], [8.421, 4.098, 10.782], [3.546, 8.176, 12.7], [0.64, 10.018, 6.723], [0.274, 8.526, 6.232], [4.538, 0.976, 7.391], [0.841, 1.2, 10.186], [1.712, 7.989, 5.594], [6.712, 2.464, 11.836], [1.133, 4.474, 19.668], [2.401, 6.333, 21.632], [10.231, 2.934, 19.22], [10.374, 2.838, 21.426], [9.188, 9.506, 17.385], [2.402, 9.834, 21.635], [5.206, 2.89, 19.236], [10.083, 6.388, 19.386], [1.15, 1.048, 19.904], [10.484, 5.263, 16.31], [7.336, 4.417, 15.939], [3.868, 9.832, 23.033], [6.532, 1.089, 21.931], [7.647, 2.84, 21.634], [5.12, 6.338, 21.449], [6.532, 8.087, 21.931], [4.216, 3.32, 17.437], [5.163, 1.086, 23.406], [9.711, 4.663, 14.601], [7.978, 4.589, 23.45], [10.088, 9.828, 19.251], [6.8, 2.843, 18.003], [6.123, 1.047, 19.804], [7.645, 9.839, 21.636], [1.426, 10.123, 17.961], [3.868, 2.832, 23.033], [9.124, 2.837, 23.014], [10.417, 8.088, 23.38], [7.976, 1.09, 23.448], [10.373, 6.337, 21.426], [3.867, 6.332, 23.031], [5.119, 9.838, 21.45], [1.575, 2.368, 17.911], [2.24, 7.906, 17.991], [2.72, 8.082, 23.449], [9.654, 3.698, 17.369], [2.72, 4.582, 23.449], [5.163, 8.084, 23.406], [1.288, 1.083, 21.914], [8.975, 6.31, 17.525], [4.966, 6.35, 19.309], [1.288, 4.582, 21.911], [8.995, 1.441, 15.053], [2.719, 1.082, 23.454], [7.647, 4.656, 17.995], [9.124, 6.336, 23.013], [2.569, 4.441, 18.025], [6.007, 9.346, 17.501], [10.418, 4.584, 23.382], [8.948, 8.082, 19.458], [10.415, 1.087, 23.381], [5.163, 4.586, 23.407], [6.272, 8.097, 19.807], [5.12, 2.839, 21.45], [9.302, 1.161, 18.99], [6.368, 6.323, 17.845], [5.175, 9.795, 19.331], [1.005, 8.107, 19.688], [2.402, 2.831, 21.635], [7.719, 8.05, 17.633], [1.287, 8.084, 21.911], [9.124, 9.837, 23.014], [8.259, 3.258, 14.472], [7.647, 6.338, 21.634], [0.531, 9.59, 14.342], [9.01, 4.61, 19.604], [7.978, 8.087, 23.448], [6.532, 4.588, 21.932], [10.373, 9.837, 21.426], [3.865, 4.546, 19.618], [7.424, 7.851, 15.642], [0.561, 4.098, 11.157], [1.794, 4.578, 16.107], [7.347, 4.658, 13.175], [9.317, 0.442, 12.923], [3.769, 8.323, 19.2], [3.538, 6.29, 17.778], [5.175, 7.894, 15.611], [0.99, 6.311, 17.89], [5.414, 1.056, 12.894], [6.33, 4.627, 19.741], [6.309, 2.187, 14.737], [2.204, 8.406, 16.043], [8.487, 6.591, 14.011], [5.109, 4.017, 15.385], [1.132, 5.335, 13.301], [7.256, 0.975, 16.713], [10.575, 0.338, 16.118]]}, "run_times": ["melt and quench of 2 cells with the learned potential PET-MAD, 64 runs (160 atoms): 2,418 to 5,605 s each on 4 vCPUs (AMD EPYC, Intel Xeon).", "r²SCAN relaxation, 128 runs (160 atoms): 101 to 1,026 s each on 16 vCPUs (AMD EPYC, Intel Xeon).", "HSE06 single point, 4 runs (160 atoms): 413 to 654 s each on 16 vCPUs (AMD EPYC)."]}